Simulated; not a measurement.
{"formula": "C14H15N3OS2", "space_group": "P-1", "property": "Bader charges", "method": {"name": "r²SCAN+rVV10, with Bader's analysis of the density", "program": "our DFT code", "known_error": "In our tests on over 100 crystals, our DFT code's and VASP's mean charges of an element differed by 0.01 e in the median, and by about 0.3 e at most, in perchlorates, where our DFT code's match a calculation with all the electrons."}, "notes": ["Sites are numbered by element in the order of the structure's list, and are given only where an element's atoms differ by 0.05 e or more.", "A Bader charge is not an oxidation state: in a salt it's usually smaller, and in an alloy it also counts how the atoms share the space.", "Our own script averages the atoms' charges, and gives any maximum of the density on a bond between two like atoms of a non-metal or metalloid to those atoms.", "The remaining notes are on the crystal's structure and ground state.", "In a crystal of molecules, the gap in r²SCAN+rVV10 was typically 35 to 45% narrower than by G₀W₀ in our tests."], "structure": {"cell": {"a": 4.478, "b": 12.277, "c": 13.276, "alpha": 66.5, "beta": 86.32, "gamma": 88.54}, "sites": [["C", "2i", 0.0406, 0.2871, 0.4105], ["C", "2i", 0.0535, 0.3551, 0.0963], ["C", "2i", 0.184, 0.7973, 0.7378], ["C", "2i", 0.1985, 0.1485, 0.1516], ["C", "2i", 0.1971, 0.7237, 0.1284], ["C", "2i", 0.209, 0.8457, 0.0619], ["C", "2i", 0.2684, 0.3652, 0.5317], ["C", "2i", 0.2631, 0.1508, 0.5838], ["C", "2i", 0.3293, 0.1775, 0.6828], ["C", "2i", 0.3787, 0.6445, 0.1033], ["C", "2i", 0.4098, 0.1918, 0.0567], ["C", "2i", 0.4032, 0.8874, 0.9696], ["C", "2i", 0.4209, 0.3145, 0.9896], ["C", "2i", 0.4575, 0.3032, 0.63], ["H", "2i", 0.0989, 0.584, 0.8859], ["H", "2i", 0.0684, 0.4061, 0.5535], ["H", "2i", 0.0428, 0.6904, 0.2005], ["H", "2i", 0.0674, 0.9071, 0.0834], ["H", "2i", 0.078, 0.0884, 0.6017], ["H", "2i", 0.1198, 0.1751, 0.7307], ["H", "2i", 0.3285, 0.7221, 0.7445], ["H", "2i", 0.3128, 0.8735, 0.7331], ["H", "2i", 0.3097, 0.7003, 0.3985], ["H", "2i", 0.3875, 0.433, 0.4612], ["H", "2i", 0.3699, 0.5501, 0.1542], ["H", "2i", 0.45, 0.3496, 0.6851], ["H", "2i", 0.4163, 0.981, 0.9167], ["H", "2i", 0.4599, 0.1161, 0.5527], ["H", "2i", 0.4827, 0.1125, 0.7356], ["O", "2i", 0.1624, 0.0442, 0.2155], ["N", "2i", 0.0286, 0.2378, 0.1676], ["N", "2i", 0.1821, 0.2682, 0.5011], ["N", "2i", 0.2381, 0.3952, 0.0113], ["S", "2i", -0.0071, 0.1524, 0.3917], ["S", "2i", 0.0781, 0.5798, 0.6741]], "relaxed_in": "r²SCAN+rVV10", "starting_structure": "a measured one from the Crystallography Open Database"}, "values": {"mean_charges_e": {"C": 0.28, "H": 0.07, "O": -1.23, "N": -1.28, "S": 0.07}, "charges_of_unlike_sites_e": {"C1": 0.15, "C2": 1.17, "C3": 0.25, "C4": 1.41, "C5": -0.04, "C6": -0.03, "C7": 0.31, "C8": 0.29, "C9": 0.01, "C10": -0.02, "C11": -0.04, "C12": -0.03, "C13": 0.47, "C14": 0.01, "H1": 0.16, "H2": 0.04, "H3": 0.06, "H4": 0.06, "H5": 0.07, "H6": 0.01, "H7": 0.12, "H8": 0.11, "H9": 0.01, "H10": 0.07, "H11": 0.09, "H12": 0.03, "H13": 0.08, "H14": 0.04, "H15": 0.06, "N1": -1.3, "N2": -1.25, "N3": -1.3, "S1": 0.11, "S2": 0.03}, "mean_basin_volumes_Å3": {"C": 9.0, "H": 6.3, "O": 17.7, "N": 12.6, "S": 28.7}}, "ground_state": {"method": "r²SCAN+rVV10", "program": "our DFT code", "energy_above_hull_meV_per_atom": 184, "magnetic_order": "none"}, "notes_on_the_results": {"notes": ["The remaining notes are on the crystal's structure and ground state.", "Its volume ends 6% smaller than in the measured structure from which it began. The calculation leaves out thermal and zero-point expansion."]}, "run_times": {"this_property": ["Our DFT code, r²SCAN+rVV10 single point with Bader charges (70 atoms, 72 k-points): 41 s on 16 vCPUs (AMD EPYC)."]}}